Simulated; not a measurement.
{"formula": "HfPd5In4", "space_group": "P4/mmm", "property": "plasma frequency and Fermi velocity", "method": {"name": "r²SCAN", "program": "The DFT code and BoltzTraP2 26.3.1", "known_error": "In our tests on 28 metals, its plasma frequencies missed the measured ones by 13% in the median and were mostly too high, most of all in the magnets Fe and FeSn, at 1.7 and 2.6 times the measured."}, "notes": ["BoltzTraP2 interpolated the bands from 795 irreducible k-points. The sums over the Fermi surface are at 300 K, without spin–orbit coupling. The plasma frequency is Drude's, unscreened. All electrons are taken to have one mean free path λ, which isn't calculated. Correlations that make electrons heavier are left out."], "values": {"plasma_frequency_eV": 5.24, "rms_fermi_velocity_1e5_m_per_s": 7.21, "resistivity_times_mean_free_path_1e-16_ohm_m2": 13.7, "lowest_plasma_frequency_eV": 3.29, "highest_plasma_frequency_eV": 5.98, "resistivity_times_mean_free_path_along_best_axis_1e-16_ohm_m2": 11.0, "resistivity_times_mean_free_path_along_worst_axis_1e-16_ohm_m2": 27.0}, "structure": {"cell": {"a": 3.327, "c": 15.996}, "sites": [["Hf", "1a", 0, 0, 0], ["Pd", "1d", 0.5, 0.5, 0.5], ["Pd", "2h", 0.5, 0.5, 0.093], ["Pd", "2h", 0.5, 0.5, 0.3023], ["In", "2g", 0, 0, 0.2003], ["In", "2g", 0, 0, 0.4]], "relaxed_in": "r²SCAN", "starting_structure": "a calculated one from the Alexandria database"}, "ground_state": {"method": "r²SCAN", "program": "dft", "energy_above_hull_meV_per_atom": 59, "magnetic_order": "none"}, "notes_on_the_results": {"notes": ["The plasma frequency is 5.98 eV in the ab plane and 3.29 along c, with a root mean square of 5.24. On their own k-mesh, these sums have 0.36 states per eV and atom at the Fermi level.", "The resistivity times λ is 11.0 × 10⁻¹⁶ Ω m² in the ab plane and 27.0 along c, with a harmonic mean of 13.7."]}, "run_times": {"this_property": ["r²SCAN single point with band energies (10 atoms, 288 k-points, bands at 56 k-points): 23 s on 4 vCPUs (AMD EPYC).", "r²SCAN single point with band energies, 6 runs (10 atoms, 288 k-points): from 14 s (bands at 128 k-points) to 25 s (bands at 320 k-points) on 16 vCPUs (AMD EPYC), summing to 1.9 min.", "BoltzTraP2, band interpolation and Boltzmann transport, 4 runs (10 atoms, 6 bands): from 6 s (56 irreducible k-points) to 9 s (795 irreducible k-points) on 4 vCPUs (AMD EPYC), summing to 29 s.", "Together these used 35 vCPU-minutes."]}}